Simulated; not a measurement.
{"formula": "Y4ScSe4", "space_group": "I4/m", "property": "Bader charges", "method": {"name": "r²SCAN, with Bader's analysis of the density", "program": "our DFT code", "known_error": "In our tests on over 100 crystals, our DFT code's and VASP's mean charges of an element differed by 0.01 e in the median, and by about 0.3 e at most, in perchlorates, where our DFT code's match a calculation with all the electrons."}, "notes": ["A Bader charge is not an oxidation state: in a salt it's usually smaller, and in an alloy it also counts how the atoms share the space.", "Our own script averages the atoms' charges, and gives any maximum of the density on a bond between two like atoms of a non-metal or metalloid to those atoms.", "Electrons between the atoms, as in an electride, count as an atom's unless the density has a maximum there."], "caution": "The crystal's structure or ground state is in some doubt; see the notes after the results.", "values": {"mean_charges_e": {"Y": 1.46, "Sc": 0.99, "Se": -1.71}, "mean_basin_volumes_Å3": {"Y": 19.4, "Sc": 20.0, "Se": 31.3}}, "structure": {"cell": {"a": 8.813, "c": 5.739}, "sites": [["Y", "8h", 0.2127, 0.4048, 0], ["Sc", "2a", 0, 0, 0], ["Se", "8h", 0.0919, 0.7048, 0]], "relaxed_in": "r²SCAN", "starting_structure": "a calculated one from the Alexandria database"}, "ground_state": {"method": "r²SCAN", "program": "our DFT code", "energy_above_hull_meV_per_atom": 78, "magnetic_order": "antiferromagnetic"}, "notes_on_the_results": {"notes": ["The remaining notes are on the crystal's structure and ground state.", "DFT often gives a metal weak moments that the real one lacks, so this one's may not be real."]}, "run_times": {"this_property": ["Our DFT code, r²SCAN single point with Bader charges (18 atoms, 192 k-points, spin-polarised): 2.2 min on 16 vCPUs (AMD EPYC)."]}}